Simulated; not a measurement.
{"what": "The passage of one Cs atom through monolayer 1H-MoSe₂ with a vacancy of one Mo and all its six Se neighbours.", "series": ["Metals through monolayer 1H-MoSe₂ with a vacancy of one Mo and all its six Se neighbours (the metal changes)", "Cs through openings in monolayer 1H-MoSe₂ (the opening changes)"], "method": "Plane-wave PAW DFT in our DFT code, with a smooth cutoff about 450 eV, Gaussian smearing of 0.01 eV, a dipole correction and a search for lower electronic states at each minimum and top. Structures, and every value that names no other method, are from r²SCAN+rVV10 on Γ alone, at its own lattice constant. The values of HSE06+rVV10, rev-vdW-DF2, RPBE are single points at those structures, and not their own minima or saddles. HSE06's rVV10 has our DFT code's own fitted damping. RPBE has no dispersion. Each value under energies includes the change that r²SCAN+rVV10 gave on a Γ-centred 3×3 k-mesh. The periodic cell is neutral, with one guest, and the sheet free-standing, with no substrate, metal film or field. Energies are static, with no zero-point or thermal terms, and with collinear spin and no spin–orbit coupling.", "search": "The learned potential PET-MAD-S 1.6 proposed the structures: it dropped the atom on up to ten spots of each face (or of one, where they're alike) and put it at 16 random places in the sheet, all within 3.9 Å of the defect's middle, and relaxed 3 ways through, of which 1 had its minima relaxed in DFT. The minima and tops given here were then relaxed in r²SCAN+rVV10, with every atom free and the cell fixed, the tops by a climbing elastic band. The atom was also dropped into the widest channel in r²SCAN+rVV10 itself. The path is the lowest over all those hops, which may be joined through copies by symmetry. Hops that looked far lower than the highest weren't climbed. No path was tried on which the atom stays behind in place of one of the sheet's, so a lower route may exist.", "lab_check": "The barriers are unchecked, as we found no measured one for a metal's passage through a known opening. Against related measurements, mostly on supported sheets or bulk crystals, r²SCAN+rVV10 missed two of our marks. Taking a top under the free atom's energy plus 0.3 eV as passable, it gave 4 of 5 reported outcomes (3 of them inferred with DFT's help), but not the only one that was blocked, Au at bilayer silica. For K on graphene it gave a binding 46% (0.46 eV) stronger, and a height just over 7% lower, than those on graphite, against marks of 25% and 7%. It met our marks on 6 bond lengths in graphene's holes (1.2% off on average; 4 are EXAFS fits of N-doped carbon powders) and on adatoms' sites and magnetism (5 of 6 right, but not Co's site).", "known_errors": "The search can miss a lower path or minimum. A second one, with other random starts and twice the effort, moved 5 of 58 random cases' barriers by over 0.1 eV: one down by 0.4 eV (53%), and four up by 8 to 14%. Another learned potential led DFT to a barrier over 0.1 eV lower in 2 of 27 (by 4 to 5%), and to such a deeper minimum in 1 of 28 (by 7% of its binding). Cells about twice as large moved 10 barriers by 0.05 eV on average (1.5% of their mean, but 45% of the smallest), and their binding energies by up to 7%, though the cases that depend most on the k-mesh weren't among them. In 4 cases VASP, on the same structures, differed by up to 0.02 eV in the barrier (at most 8%) and up to 0.13 eV in the binding energy (29% of that one).", "definitions": "A minimum counts if the guest has pulled none of the sheet's atoms from its place and lies within 4.7 Å of the defect's axis, or else only where no other was found. A landing is the lowest such one that an atom dropped from that side relaxed into, which can lie within the sheet, or at which the proposed paths stopped at over 2.2 Å from the middle on that side, if the way from there has the same top. A barrier is the path's top over that landing, so it leaves out the energy to get away again afterwards. The binding energy is the free atom's and the empty sheet's, less that of the deepest minimum that counts, which needn't lie on the path. A height is over the sheet's middle plane, as that lies about the atom. The solid metal is bcc Cs.", "empty_sheet": {"cell": "Mo26Se48", "unstrained_lattice_constant_A": 3.304, "faces_are_alike": true, "widest_straight_channel_radius_to_the_nuclei_A": 3.23, "cell_moment_muB": {"r²SCAN+rVV10": 4.0, "HSE06+rVV10": 4.0, "rev-vdW-DF2": 0.01, "RPBE": 4.0}, "highest_filled_and_lowest_empty_level_from_the_upper_vacuum_eV": {"r²SCAN+rVV10": [-5.34, -5.01], "HSE06+rVV10": [-5.64, -4.82]}, "about": "This is the lowest form that was found from starts near the plain cut. One whose atoms have hopped to other sites could be lower.", "largest_move_as_the_opening_relaxed_A": 0.41}, "free_atom_moment_muB": {"r²SCAN+rVV10": 1.0, "HSE06+rVV10": 1.0, "rev-vdW-DF2": 1.0, "RPBE": 1.0}, "outcome": "In r²SCAN+rVV10 the opening holds the atom 1.9 eV more tightly than the perfect sheet does, so getting away costs more than passing.", "energies": {"barrier_from_above_eV": {"r²SCAN+rVV10": 1.3, "HSE06+rVV10": 1.06, "rev-vdW-DF2": 1.16, "RPBE": 1.51}, "binding_energy_eV": {"r²SCAN+rVV10": 3.71, "HSE06+rVV10": 3.55, "rev-vdW-DF2": 3.57, "RPBE": 3.1}, "top_over_the_free_atom_eV": {"r²SCAN+rVV10": -2.41, "HSE06+rVV10": -2.49, "rev-vdW-DF2": -2.41, "RPBE": -1.59}, "deepest_minimum_over_the_solid_metal_eV": {"r²SCAN+rVV10": -2.93}, "top_over_the_solid_metal_eV": {"r²SCAN+rVV10": -1.63}, "deepest_minimum_over_an_adatom_on_the_perfect_sheet_eV": {"r²SCAN+rVV10": -1.88, "HSE06+rVV10": -1.74, "rev-vdW-DF2": -2.1, "RPBE": -2.1}, "top_over_an_adatom_on_the_perfect_sheet_eV": {"r²SCAN+rVV10": -0.57, "HSE06+rVV10": -0.67, "rev-vdW-DF2": -0.94, "RPBE": -0.59}}, "agreement": {"barrier_from_above": "The 4 functionals span 0.45 eV (35% of r²SCAN+rVV10's value), and agree on the sign.", "binding_energy": "The 4 functionals span 0.61 eV (16% of r²SCAN+rVV10's value), and agree on the sign.", "top_over_the_free_atom": "The 4 functionals span 0.90 eV (37% of r²SCAN+rVV10's value), and agree on the sign."}, "rates": {"about": "log₁₀ of the passages a second of an atom at the upper landing, by Arrhenius's law with an assumed, and not calculated, attempt frequency of 10¹³ per second. It leaves out getting away on the far side, and the atom's leaving by easier ways.", "at_100_C": {"r²SCAN+rVV10": -4.6, "HSE06+rVV10": -1.3, "rev-vdW-DF2": -2.7, "RPBE": -7.4, "spread_in_decades": 6.1}, "at_400_C": {"r²SCAN+rVV10": 3.3, "HSE06+rVV10": 5.1, "rev-vdW-DF2": 4.3, "RPBE": 1.7, "spread_in_decades": 3.4}}, "landing_from_above": {"height_A": 3.02, "nearest_neighbours_A": {"Se": [3.59, 3.63, 3.65]}, "guest_hirshfeld_moment_muB": 0.0, "guest_bader_charge_e": 0.85, "largest_move_of_a_sheet_atom_A": 0.14, "cell_moment_muB": {"r²SCAN+rVV10": 1.0, "HSE06+rVV10": 1.0, "rev-vdW-DF2": 1.0, "RPBE": 1.0}, "highest_filled_and_lowest_empty_level_from_the_upper_vacuum_eV": {"r²SCAN+rVV10": [-4.92, -4.67], "HSE06+rVV10": [-5.21, -4.5]}}, "top_of_the_path": {"height_A": 0.75, "nearest_neighbours_A": {"Mo": [3.41, 3.41, 3.42, 3.44, 3.44, 3.44], "Se": [3.52, 3.53, 3.54]}, "guest_hirshfeld_moment_muB": 0.04, "guest_bader_charge_e": 0.66, "largest_move_of_a_sheet_atom_A": 0.14, "cell_moment_muB": {"r²SCAN+rVV10": 1.0, "HSE06+rVV10": 1.0, "rev-vdW-DF2": 1.0, "RPBE": 1.0}, "highest_filled_and_lowest_empty_level_from_the_upper_vacuum_eV": {"r²SCAN+rVV10": [-5.42, -5.22], "HSE06+rVV10": [-5.7, -5.17]}, "energy_of_bending_the_sheet_alone_eV": 0.26}, "path": {"about": "From above to below, in r²SCAN+rVV10, without the finer mesh. Energies count from the landing from above, and the images' include the smearing's entropy.", "steps": [{"minimum_eV": 0.0, "height_A": 3.02, "nearest_neighbours_A": {"Se": [3.59, 3.63, 3.65]}}, {"hop": "climbed", "top_eV": 1.3, "images_height_A": [3.02, 2.27, 1.52, 0.75, 0.06, -0.65, -1.42, -2.27, -3.02], "images_eV": [0.0, 0.3, 0.97, 1.3, 1.28, 1.29, 1.05, 0.3, 0.0], "images_cell_moment_muB": [1.0, 1.0, 1.0, 1.0, 1.0, 1.0, 1.0, 1.0, 1.0]}, {"minimum_eV": 0.0, "height_A": -3.02, "nearest_neighbours_A": {"Se": [3.59, 3.63, 3.65]}}], "crosses_this_far_from_the_axis_A": 0.0}, "structures": {"about": "Cartesian positions in Å, from r²SCAN+rVV10, of the guest and of 24 of the sheet's atoms about its way.", "cell": [[14.866, 8.583, 0.0], [-14.866, 8.583, 0.0], [0.0, 0.0, 17.0]], "empty": ["Mo 3.23 -0.29 0.00", "Se 4.89 -0.98 1.68", "Se 4.89 -0.98 -1.68", "Se -2.96 1.71 1.56", "Se -2.96 1.71 -1.56", "Mo -1.33 2.95 0.00", "Se -1.60 4.72 1.68", "Se -1.60 4.72 -1.68", "Mo 1.36 2.97 0.00", "Se 2.98 1.72 1.58", "Se 2.98 1.72 -1.58", "Se 1.60 4.74 1.69", "Se 1.60 4.74 -1.69", "Mo -1.89 -2.66 0.00", "Se 0.00 -3.44 1.58", "Se 0.00 -3.44 -1.58", "Mo 1.86 -2.65 0.00", "Se 3.29 -3.75 1.69", "Se 3.29 -3.75 -1.68", "Se -3.30 -3.76 1.69", "Se -3.30 -3.76 -1.69", "Se -4.89 -0.98 1.68", "Se -4.89 -0.98 -1.68", "Mo -3.22 -0.32 0.00"], "landing_from_above": ["Cs 0.00 -0.01 3.02", "Mo 3.22 -0.39 0.00", "Se 4.90 -1.02 1.69", "Se 4.90 -1.02 -1.69", "Se -2.89 1.67 1.57", "Se -2.93 1.67 -1.59", "Mo -1.32 2.95 -0.05", "Se -1.57 4.72 1.66", "Se -1.60 4.75 -1.70", "Mo 1.33 2.95 -0.03", "Se 2.90 1.66 1.59", "Se 2.94 1.67 -1.58", "Se 1.57 4.73 1.67", "Se 1.60 4.75 -1.70", "Mo -1.95 -2.60 0.01", "Se 0.00 -3.30 1.60", "Se 0.00 -3.34 -1.58", "Mo 1.96 -2.60 0.00", "Se 3.33 -3.73 1.70", "Se 3.33 -3.73 -1.70", "Se -3.34 -3.73 1.70", "Se -3.34 -3.73 -1.70", "Se -4.90 -1.01 1.70", "Se -4.89 -1.02 -1.69", "Mo -3.21 -0.40 0.01"], "top_of_the_path": ["Cs 0.00 -0.01 0.76", "Mo 3.31 -0.40 0.02", "Se 4.95 -1.04 1.73", "Se 4.93 -1.04 -1.70", "Se -2.96 1.70 1.58", "Se -2.89 1.66 -1.55", "Mo -1.32 3.07 0.00", "Se -1.57 4.81 1.71", "Se -1.57 4.79 -1.72", "Mo 1.32 3.07 0.01", "Se 2.98 1.72 1.60", "Se 2.89 1.66 -1.55", "Se 1.57 4.81 1.72", "Se 1.57 4.79 -1.71", "Mo -2.00 -2.69 0.02", "Se -0.01 -3.44 1.60", "Se 0.00 -3.32 -1.55", "Mo 2.00 -2.67 0.02", "Se 3.38 -3.76 1.73", "Se 3.36 -3.75 -1.70", "Se -3.38 -3.77 1.73", "Se -3.36 -3.76 -1.70", "Se -4.96 -1.05 1.73", "Se -4.93 -1.04 -1.71", "Mo -3.33 -0.39 0.02"]}, "run_times": ["relaxation with r²SCAN+rVV10 in our DFT code (3 atoms): 7 s on 8 vCPUs (AMD EPYC).", "starting structures, relaxed by the learned potential PET-MAD-S 1.6 (74 atoms): 54 s on 4 vCPUs (AMD EPYC).", "r²SCAN+rVV10 relaxations in our DFT code, with searches for lower electronic states, 21 runs (74 to 75 atoms): 1,091 to 3,115 s each on 16 vCPUs (AMD EPYC, AMD EPYC 9755).", "a search for resting places and paths, by the learned potential PET-MAD-S 1.6 (75 atoms): 394 s on 8 vCPUs (AMD EPYC).", "r²SCAN+rVV10 climbing elastic band in our DFT code, with a search for lower electronic states at its top (75 atoms): 5,932 s on 16 vCPUs (Intel Xeon).", "single points in our DFT code, with searches for lower electronic states, by r²SCAN+rVV10, rev-vdW-DF2, RPBE, 4 runs (1 to 75 atoms): 65 to 3,446 s each on 16 vCPUs (AMD EPYC, AMD EPYC 9755).", "HSE06+rVV10 single point in our DFT code, started from r²SCAN+rVV10's, with searches for lower electronic states, 3 runs (74 to 75 atoms): 132 to 257 s each on one H100.", "single points in our DFT code, with searches for lower electronic states, by r²SCAN+rVV10 (74 atoms): 2,114 s on 16 vCPUs (AMD EPYC 9755).", "HSE06+rVV10 single point in our DFT code, started from r²SCAN+rVV10's, with searches for lower electronic states (1 atoms): 26 s on one H200.", "r²SCAN+rVV10 relaxation of the solid metal in our DFT code (1 atoms): 25 s on 8 vCPUs (Intel Xeon)."]}